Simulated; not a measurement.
{"formula": "Sc2GeO5", "space_group": "C2/c", "property": "Bader charges", "method": {"name": "r²SCAN, with Bader's analysis of the density", "program": "our DFT code", "known_error": "In our tests on over 100 crystals, our DFT code's and VASP's mean charges of an element differed by 0.01 e in the median, and by about 0.3 e at most, in perchlorates, where our DFT code's match a calculation with all the electrons."}, "notes": ["A Bader charge is not an oxidation state: in a salt it's usually smaller, and in an alloy it also counts how the atoms share the space.", "Our own script averages the atoms' charges, and gives any maximum of the density on a bond between two like atoms of a non-metal or metalloid to those atoms.", "The remaining notes are on the crystal's structure and ground state.", "A crystal with this formula and space group has been made, but this one began from another, predicted structure, and needn't have the same arrangement of atoms.", "The gap in r²SCAN is typically 20 to 30% too narrow, by our tests."], "values": {"mean_charges_e": {"Sc": 2.14, "Ge": 2.48, "O": -1.35}, "mean_basin_volumes_Å3": {"Sc": 8.9, "Ge": 7.5, "O": 14.9}}, "structure": {"cell": {"a": 13.959, "b": 6.533, "c": 10.139, "beta": 120.41}, "sites": [["Sc", "8f", 0.0476, 0.2521, -0.0041], ["Sc", "8f", 0.1384, 0.3808, 0.3477], ["Ge", "8f", 0.1824, 0.1022, 0.8117], ["O", "8f", 0.0108, 0.4025, 0.3894], ["O", "8f", 0.0748, 0.0344, 0.6302], ["O", "8f", 0.131, 0.3058, 0.8701], ["O", "8f", 0.1981, 0.3346, 0.1933], ["O", "8f", 0.2028, 0.0902, 0.4412]], "relaxed_in": "r²SCAN", "starting_structure": "a calculated one from the Alexandria database"}, "ground_state": {"method": "r²SCAN", "program": "our DFT code", "energy_above_hull_meV_per_atom": 44, "magnetic_order": "none"}, "notes_on_the_results": {"notes": ["The remaining notes are on the crystal's structure and ground state.", "The crystal lies 44 meV per atom above another structure of this formula, one from the Materials Project in space group C2/c too but with its atoms arranged differently."]}, "run_times": {"this_property": ["Our DFT code, r²SCAN single point with Bader charges (32 atoms, 108 k-points): 24 s on 16 vCPUs (AMD EPYC)."]}}